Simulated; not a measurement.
{"material": "amorphous Ta₁₀Te₉₀ oxide", "family": "optical oxide films and glasses", "design": {"base": "Te", "second": "Ta", "second_percent": 10, "third": null, "third_percent": 0, "fourth": null, "fourth_percent": 0}, "nominal_atomic_percent": {"O": 67.21, "Ta": 3.28, "Te": 29.51}, "method": "One cell of this glass, which learned potentials quenched from the melt and DFT then relaxed. One cell's values scatter about the glass's. Springs kept the hot anions from pairing. So fast a quench leaves more disorder than a real glass has, and the composition may really crystallise or unmix. VASP then calculated the cells in r²SCAN+rVV10 at one k-point, without spin. A cell counts as relaxed if no force is over 0.15 eV/Å. A learned potential proposes how the ions follow a strain or a field, and directions in which it slides are pinned. That can leave one cell's modulus a fifth too high. The moduli are Voigt's averages, an upper bound. Neighbours are counted within 1.32 times the cation's usual distance to its three nearest anions, and their means are over the cations. The mean bond length averages each kind of bond's median. The formation energy is from the elements' crystals and molecules, whose runs had their own cutoff and k-meshes, with no correction. The electrons' responses are plain r²SCAN's. The spectrum is of independent electrons on a finer mesh, with the empty bands raised by HSE06's shift. Tauc's line is fitted where α is 30,000 to 200,000 per cm, and no gap is given where it ends well below the cells' lowest transitions. The index is at 633 nm, from ε∞ in a finite field, with that spectrum's dispersion.", "check_against_measurements": {"summary": "Against measurements on dense films and bulk glasses of oxides and oxynitrides, this method's mean error, and its root-mean-square error in a change, were: density 1% low and 5% (45 cases); Young's modulus 18% low and 21% (29 cases); index 1% high and 3% (34 cases); dielectric constant κ 3% low and 37% (76 cases); Tauc gap 13% low and 23% (31 cases, and 1 with no value). Over amorphous materials of all sorts, they were 1% high and 2% for 50 bond lengths, and 1% high and 13% for 53 coordination numbers. No formation energy or thermal conductivity was compared.", "properties": {"density": {"bar": "met", "least_change_taken_as_resolved": "12%"}, "Young's modulus": {"bar": "missed, with an error in a change of 21% (23% among films), against a bar of 11% and 64% for predicting no change", "least_change_taken_as_resolved": "26%"}, "refractive index": {"bar": "missed, with an error in a change of 4.1% among films, against a bar of 3.5% and 19% for predicting no change", "least_change_taken_as_resolved": "7%"}, "dielectric constant κ": {"bar": "missed, with an error in a change of 37% (45% among films), against a bar of 15% and 90% for predicting no change", "least_change_taken_as_resolved": "57%"}, "Tauc gap": {"bar": "missed, with an error in a change of 23%, against a bar of 9% and 39% for predicting no change", "least_change_taken_as_resolved": "26%"}, "mean bond length": {"bar": "missed, with an error in a change of 2.7% among films, against a bar of 2% and 22% for predicting no change", "least_change_taken_as_resolved": "4%"}, "mean coordination number": {"bar": "missed, with an error in a change of 13% (15% among films), against a bar of 10% and 69% for predicting no change", "least_change_taken_as_resolved": "17%"}}}, "atoms_in_the_cell": {"O": 68, "Ta": 4, "Te": 29}, "density_g_per_cm3": 5.928, "youngs_modulus_gpa": 49.958, "mean_coordination": 4.212, "mean_bond_length_angstrom": 1.968, "formation_energy_ev_per_atom": -1.367, "static_dielectric_constant": 23.018, "refractive_index": 2.206, "tauc_gap_ev": 3.768, "bulk_modulus_gpa": 32.364, "shear_modulus_gpa": 20.1, "electronic_dielectric_constant": 4.582, "hse06_gap_between_levels_at_gamma_ev": 3.735, "failures": [], "structure_from_the_learned_potential": {"cubic_cell_side_angstrom": 11.351, "positions_angstrom": {"O": [[3.206, 8.346, 9.179], [0.756, 8.993, 3.911], [10.431, 1.403, 0.194], [2.709, 10.411, 4.469], [0.43, 4.073, 3.638], [5.62, 9.938, 8.41], [2.141, 1.354, 11.194], [9.321, 8.935, 4.66], [11.11, 3.881, 6.414], [10.21, 1.502, 6.793], [6.065, 8.63, 10.77], [3.874, 3.351, 2.309], [6.0, 7.976, 5.121], [1.383, 0.088, 6.813], [7.247, 5.248, 7.753], [9.293, 5.492, 2.677], [6.688, 11.273, 5.998], [8.423, 6.594, 5.457], [7.613, 4.139, 5.356], [7.468, 8.594, 3.024], [5.072, 8.266, 1.753], [6.639, 5.941, 3.516], [0.599, 7.024, 8.374], [7.141, 10.309, 1.023], [4.603, 4.451, 4.929], [7.86, 1.285, 8.212], [8.723, 8.239, 0.335], [3.549, 0.673, 1.882], [2.461, 1.801, 4.167], [9.474, 2.698, 4.135], [8.147, 10.063, 9.604], [9.188, 3.783, 0.669], [11.172, 0.02, 4.616], [1.02, 2.153, 8.447], [3.45, 6.477, 7.058], [10.214, 9.854, 2.271], [10.88, 9.49, 6.658], [2.217, 5.631, 9.963], [5.434, 2.315, 6.323], [0.774, 3.378, 10.917], [4.112, 10.858, 10.574], [8.247, 1.422, 1.521], [5.945, 2.417, 11.231], [10.432, 8.703, 9.615], [2.426, 6.625, 4.439], [10.878, 5.733, 10.796], [9.814, 5.487, 8.435], [10.407, 0.243, 9.214], [6.665, 2.27, 3.539], [5.368, 10.167, 4.021], [7.867, 11.163, 3.654], [10.027, 2.876, 9.504], [4.415, 2.731, 8.788], [4.077, 11.301, 6.5], [10.942, 7.084, 5.202], [2.415, 8.089, 1.835], [4.108, 6.035, 2.648], [7.769, 4.032, 9.764], [5.224, 5.119, 10.079], [5.713, 7.132, 8.3], [7.118, 6.325, 0.978], [7.901, 9.151, 6.501], [0.976, 0.305, 2.131], [1.96, 8.501, 6.383], [1.087, 10.813, 10.28], [1.601, 5.629, 1.233], [2.643, 3.499, 6.66], [1.287, 8.127, 10.926]], "Ta": [[0.409, 1.476, 10.138], [1.017, 10.104, 5.574], [7.113, 9.54, 4.744], [6.932, 8.291, 1.274]], "Te": [[6.122, 10.425, 10.238], [5.669, 0.586, 7.453], [0.781, 2.078, 6.537], [1.693, 6.614, 6.186], [9.25, 0.1, 7.715], [8.689, 2.273, 10.997], [2.266, 2.043, 2.309], [3.209, 4.643, 3.65], [10.552, 8.146, 3.371], [6.84, 5.975, 9.478], [1.009, 8.869, 9.139], [0.45, 5.216, 9.145], [2.657, 6.823, 0.116], [6.759, 0.578, 2.264], [10.304, 4.456, 4.658], [3.77, 7.94, 3.138], [2.601, 10.868, 0.361], [4.116, 0.282, 4.557], [10.561, 0.3, 2.841], [4.424, 3.866, 6.989], [8.842, 3.882, 8.135], [11.288, 4.51, 0.897], [4.311, 8.225, 7.659], [4.499, 3.333, 10.599], [7.772, 2.293, 5.052], [9.515, 9.763, 10.91], [7.599, 4.907, 2.174], [6.611, 6.07, 5.422], [9.508, 7.971, 6.481]]}}, "structure_relaxed_by_dft": {"cubic_cell_side_angstrom": 11.558, "positions_angstrom": {"O": [[3.163, 8.478, 9.37], [1.057, 9.072, 4.063], [10.608, 1.391, 0.12], [2.744, 10.727, 4.687], [0.414, 3.99, 3.663], [5.796, 10.282, 8.636], [2.149, 1.37, 11.331], [9.827, 8.713, 4.421], [11.304, 3.856, 6.478], [10.427, 1.444, 6.907], [6.103, 8.981, 11.062], [3.906, 3.422, 2.384], [6.137, 8.13, 5.342], [1.339, 0.041, 6.977], [7.296, 5.395, 7.963], [9.422, 5.774, 2.68], [6.725, 11.42, 6.186], [8.548, 6.678, 5.572], [7.735, 4.232, 5.448], [7.43, 8.859, 3.144], [5.089, 8.431, 1.813], [6.735, 6.128, 3.606], [0.457, 7.192, 8.609], [7.214, 10.591, 1.16], [4.685, 4.502, 4.977], [8.064, 1.293, 8.333], [8.773, 8.517, 0.415], [3.595, 0.742, 1.809], [2.523, 1.813, 4.178], [9.636, 2.707, 4.294], [8.284, 10.353, 9.899], [9.475, 3.789, 0.696], [11.457, 11.445, 4.627], [0.988, 2.184, 8.605], [3.556, 6.651, 7.222], [10.798, 9.752, 2.246], [11.053, 9.639, 6.616], [2.14, 5.779, 10.097], [5.53, 2.359, 6.405], [0.716, 3.385, 11.105], [4.174, 11.172, 10.699], [8.436, 1.428, 1.546], [5.997, 2.432, 11.321], [10.579, 8.913, 9.936], [2.581, 6.684, 4.638], [11.044, 5.771, 10.952], [9.963, 5.559, 8.566], [10.63, 0.246, 9.363], [6.894, 2.402, 3.552], [5.271, 10.373, 4.222], [7.828, 11.401, 3.746], [10.121, 2.94, 9.663], [4.519, 2.835, 8.897], [4.134, 0.048, 6.708], [11.466, 7.015, 5.225], [2.408, 8.099, 1.872], [4.136, 6.113, 2.715], [7.916, 4.209, 10.006], [5.316, 5.174, 10.293], [5.724, 7.344, 8.659], [7.192, 6.637, 1.08], [8.318, 9.445, 6.212], [1.018, 0.308, 2.119], [1.974, 8.628, 6.572], [1.103, 11.004, 10.485], [1.615, 5.701, 1.136], [2.756, 3.446, 6.733], [1.27, 8.246, 11.152]], "Ta": [[0.416, 1.456, 10.303], [1.079, 10.247, 5.707], [7.032, 9.798, 4.794], [6.968, 8.605, 1.328]], "Te": [[6.202, 10.747, 10.459], [5.779, 0.611, 7.614], [0.762, 2.023, 6.708], [1.734, 6.74, 6.306], [9.44, 0.103, 7.897], [8.914, 2.318, 11.236], [2.345, 2.087, 2.338], [3.28, 4.702, 3.738], [11.252, 8.052, 3.345], [6.887, 6.094, 9.676], [0.934, 8.995, 9.402], [0.372, 5.374, 9.265], [2.639, 6.903, 0.051], [6.901, 0.706, 2.299], [10.563, 4.412, 4.746], [3.778, 8.009, 3.139], [2.684, 11.131, 0.3], [4.158, 0.353, 4.771], [10.876, 0.016, 2.844], [4.511, 3.888, 7.043], [8.921, 3.993, 8.375], [11.477, 4.554, 0.827], [4.3, 8.312, 7.883], [4.574, 3.378, 10.712], [7.891, 2.407, 5.133], [9.629, 9.985, 11.183], [7.732, 5.22, 2.229], [6.746, 6.224, 5.514], [9.754, 8.138, 6.306]]}}, "run_times": ["melt and quench on the learned potential PET-MAD-S 1.6 (with VASP's single points, to correct its pressure), 6 runs (97 to 101 atoms): 5,654 to 10,094 s each on 4 vCPUs (AMD EPYC).", "r²SCAN+rVV10 relaxation in VASP, 6 runs (97 to 101 atoms): 567 to 1,768 s each on 16 vCPUs (AMD EPYC).", "r²SCAN response to a field in VASP, 3 runs (97 to 101 atoms): 1,689 to 1,845 s each on 16 vCPUs (AMD EPYC, Intel Xeon).", "r²SCAN+rVV10 force constants in VASP, 3 runs (97 to 101 atoms): 806 to 1,079 s each on 16 vCPUs (AMD EPYC).", "r²SCAN+rVV10 elastic constants in VASP, 5 runs (97 to 101 atoms): 769 to 1,784 s each on 16 vCPUs (AMD EPYC).", "HSE06 levels in VASP, 3 runs (97 to 101 atoms): 194 to 310 s each on 16 vCPUs (AMD EPYC).", "r²SCAN optical spectrum in VASP, 3 runs (97 to 101 atoms): 593 to 973 s each on 16 vCPUs (AMD EPYC)."]}